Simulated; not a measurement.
{"formula": "BiSbTe3", "space_group": "R3m", "property": "Pockels effect", "method": {"name": "r²SCAN perturbation theory for χ⁽²⁾, the Raman tensors and the Born charges, and r²SCAN+rVV10 finite displacements for the vibrations at Γ, in a clamped cell at 0 K and at low optical frequency", "program": "The DFT code, with our own scripts for combining those by Veithen, Gonze and Ghosez's formula", "known_error": "The error of these figures isn't known, since our tests against measurement counted no such run."}, "notes": ["Where a cation has a lone pair, as Pb, Bi and Sn can, r²SCAN can greatly overstate the polar distortion, as it did in PbTiO₃ and Sn₂P₂S₆.", "The remaining notes are on the crystal's structure and ground state.", "Without spin–orbit coupling, the gap in r²SCAN+rVV10 of a compound of Pb, Bi or Po can be far wider than the real one, as it is in PbTe and Bi₂Te₃.", "With spin–orbit coupling a gap in r²SCAN+rVV10 is usually too narrow, so it needn't be nearer the real one than the gap without."], "caution": "Some of these results are doubtful; see the notes after them.", "structure": {"cell": {"a": 4.338, "c": 31.257}, "sites": [["Bi", "3a", 0, 0, 0], ["Sb", "3a", 0, 0, 0.2046], ["Te", "3a", 0, 0, 0.3893], ["Te", "3a", 0, 0, 0.6006], ["Te", "3a", 0, 0, 0.8181]], "relaxed_in": "r²SCAN+rVV10", "starting_structure": "a calculated one from the Materials Project"}, "values": {"largest_r_pm_per_V": null, "largest_n3r_pm_per_V": null, "largest_n3r_over_the_permittivity_along_the_field_pm_per_V": null}, "ground_state": {"method": "r²SCAN+rVV10", "program": "dft", "energy_above_hull_meV_per_atom": 2, "magnetic_order": "none"}, "notes_on_the_results": {"notes": ["This run failed a check, so its figures are only in these notes, as calculated, and aren't given as values. In r²SCAN+rVV10 the least direct gap is only 0.49 eV, which is too small for us to rely on a response of third order.", "The electrons' response keeps r²SCAN's own gap, which is about 0.5 eV on its k-mesh, though a mesh can miss the band edges. The cell is clamped, as above its acoustic resonances, so the part that a piezoelectric strain adds is left out.", "r in pm/V, with its electrons' and its ions' parts in brackets, and x along a and z along c: r₅₁ = −3.92 (−0.60, −3.33), r₂₂ = −3.87 (−0.51, −3.36), r₃₃ = +1.00 (+0.13, +0.87), r₁₃ = +0.03 (−0.37, +0.40), and symmetry gives the rest.", "The largest coefficient for any polarisation of the light and direction of the field is 6.32 pm/V, for light polarised at θ = 58° from z and φ = −30° from x, and a field at θ = 87° from z and φ = 150° from x. The clamped permittivity along that field is 144.", "Of that coefficient, taken as positive, the electrons give +0.89 pm/V and the ions +5.42. The ions' largest parts come from the vibrations at 64 cm⁻¹ (+3.76 pm/V, with its kinetic energy 47% on Te, 34% on Sb and 19% on Bi) and 111 cm⁻¹ (+1.65 pm/V, with 66% on Te, 19% on Sb and 15% on Bi).", "The electrons' refractive index n at low frequency is 5.806 for light polarised across c and 4.572 along it. A field E changes the refractive index n by −n³rE/2.", "The product n³r reaches 1048 pm/V, for light polarised at θ = 69° from z and φ = −30° from x, and a field at θ = 89° from z and φ = 150° from x. There n is 5.597 and r is 5.98 pm/V, of which the electrons give +0.83 pm/V and the ions +5.14. The ions' largest parts come from the vibrations at 64 cm⁻¹ (+3.68 pm/V, with its kinetic energy 47% on Te, 34% on Sb and 19% on Bi) and 111 cm⁻¹ (+1.49 pm/V, with 66% on Te, 19% on Sb and 15% on Bi).", "The ratio of n³r to the clamped permittivity along the field reaches 9.93 pm/V, for light polarised at θ = 67° from z and φ = −30° from x, and a field at θ = 26° from z and φ = 150° from x. There n is 5.546, the clamped permittivity is 48.7, and r is 2.84 pm/V, of which the electrons give +0.12 pm/V and the ions +2.72. The ions' largest parts come from the vibrations at 64 cm⁻¹ (+1.63 pm/V, with its kinetic energy 47% on Te, 34% on Sb and 19% on Bi) and 141 cm⁻¹ (+0.79 pm/V, with 56% on Te and 40% on Bi).", "The k-points, the basis and the real-space grids leave an error of up to about 13% of the largest entry of χ⁽²⁾ or of the Raman tensors. That is the program's own bound, whose part from the k-points was 2 to 25 times the true error in our tests.", "Spin–orbit coupling, which this response leaves out, closes the crystal's calculated gap, and if it closes the real one these values don't hold."]}, "run_times": {"this_property": ["r²SCAN DFPT Raman tensors and χ⁽²⁾ with their ground state, 2 runs (5 atoms): 53 min (7×7×7 k-mesh, 16×16×16 k-mesh for the field's response in a reduced basis) and 2.0 h (64 k-points, 2,560-point k-mesh for the field's response in a reduced basis) on 32 vCPUs (AMD EPYC).", "r²SCAN+rVV10 finite-difference Γ-point phonons with their ground state (5 atoms, 338 k-points): 1.7 min on 16 vCPUs (AMD EPYC).", "r²SCAN DFPT permittivity and Born charges with their ground state (5 atoms, 338 k-points, 2,704-point k-mesh for the field's response in a reduced basis): 20 min on 16 vCPUs (AMD EPYC).", "Together these used 98 vCPU-hours."]}}